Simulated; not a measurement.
{"formula": "NiRh2B2", "space_group": "C2/c", "property": "optical response and colour of a metal", "method": {"name": "r²SCAN", "program": "dft", "known_error": "In our tests on 21 metals, its reflectance near 633 nm missed the measured one by 4 percentage points in the median, but by 19 to 28 in copper, TiN and AuAl₂, and in an earlier test by 38 in VN."}, "notes": ["The spectrum is that of independent particles, without local fields or spin–orbit coupling. The free electrons' damping isn't calculated, but taken as 0.1 eV. The transitions between bands are smeared by 0.1 eV, and their lifetimes, which would smooth peaks and dips, are left out.", "A reflectance is a flat surface's at normal incidence, and the colour is that of its mirror reflection in daylight. They and ε are means over polarisations. The film is free-standing and has that mean ε, and the sunlight is AM1.5G. The sphere is far smaller than the wavelength, and a value for a range is a mean over photon energy.", "The lowest plasmon is taken as the first energy at which ε₁ rises through zero with an ε₂ under 2, or under 5 if that zero is sharp. The strongest peak of energy loss can lie far higher. Over 8 eV ε₁ often grazes zero, so the plasmon can be many eV wide, and another zero could have counted. Its energy hasn't been tested against measurement."], "structure": {"cell": {"a": 7.879, "b": 4.836, "c": 5.42, "beta": 104.75}, "sites": [["Ni", "4e", 0, 0.073, 0.25], ["Rh", "8f", 0.157, 0.3879, 0.6519], ["B", "8f", 0.1383, 0.1995, 0.0033]], "relaxed_in": "r²SCAN", "starting_structure": "a calculated one from the Alexandria database"}, "values": {"unscreened_plasma_energy_of_free_electrons_eV": 3.76, "least_unscreened_plasma_energy_over_polarisations_eV": 3.2, "polarisation_of_plasmon_and_onset": "in the direction in which the crystal conducts best", "lowest_plasmon_eV": 22.26, "interband_onset_eV": null, "reflectance_percent": {"450 nm": 46, "550 nm": 54, "633 nm": 56, "650 nm": 56}, "permittivity_at_633_nm": {"ε1": 0.25, "ε2": 24}, "interband_ε2": {"0.5 eV": 65, "0.75 eV": 40, "1 eV": 32, "1.25 eV": 30, "1.5 eV": 25, "2 eV": 23, "3 eV": 14, "5 eV": 8.4}, "colour_CIELAB": {"L*": 78, "a*": -2, "b*": 7, "C*": 7}, "sunlight_absorbed_by_an_opaque_piece_percent": 43, "daylight_through_a_10_nm_film_percent": 22, "width_of_hyperbolic_range_eV": 0.0, "absorption_of_a_small_sphere_in_water_um2_per_um3": {"400 to 700 nm": 15, "700 to 1350 nm": 5.1}, "mean_interband_ε2_from_800_to_2500_nm": 35}, "ground_state": {"method": "r²SCAN", "program": "dft", "energy_above_hull_meV_per_atom": 58, "magnetic_order": "none"}, "notes_on_the_results": {"notes": ["The free electrons' plasma energy is 3.76 eV (4.6 nearly perpendicular to the bc plane, 3.4 along b and 3.2 at 5° from c). The plasmon is given for light polarised in the direction in which the crystal conducts best. That polarisation's ε₁ first rises through zero at 1.48 eV, but with an ε₂ of 20 that is too damped to count as a plasmon. The lowest zero that is sharp, or has little loss, is the plasmon at 22.26 eV.", "For light polarised in the direction in which the crystal conducts best, the ε₂ of the transitions between bands is already over 1 at 0.3 eV, the lowest energy that is looked at, so no onset is given. A clear window, in which it stays under 1 just above the plasmon, is looked for only where the plasmon lies under 5 eV.", "At 633 nm, by axis, ε is −1.7 + 27i at 24° from c, 1.0 + 26i along b and 1.4 + 18i at 39° from a. Depending on the polarisation, the reflectance runs from 51 to 60%, a contrast of 9 points.", "The absorption of a small sphere of it in water has no strong, clear peak between 0.5 and 5 eV, but rises to 53 μm² per μm³ by 5 eV. The sphere's plasmon needs ε₁ near −3.5 and a small ε₂.", "From 5.75 eV to 8 eV, the highest that is looked at, ε₁ is negative for one polarisation and positive for another, and that is the widest of several such stretches. But to count as hyperbolic it has to be larger in size than ε₂ in both, and no such range is 0.05 eV wide. Within that stretch it comes nearest at 7.76 eV, where ε is −1.3 + 6.1i along b and 1.2 + 6.4i at 10° from a."]}, "run_times": {"this_property": ["r²SCAN single point with independent-particle optics (10 atoms, 576 k-points, 125 bands, k·p interpolation between the k-points): 3.1 min on 4 vCPUs (Intel Xeon)."]}}